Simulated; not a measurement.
{"formula": "SrPtAgAl5", "space_group": "Imm2", "property": "relaxed structure and formation energy", "method": {"name": "r²SCAN", "program": "dft", "known_error": "On alloys and other crystals with few anions or none in our tests, it missed measured formation enthalpies by 0.05 eV per atom and volumes by 1.5% on average. Its competing phases and elements may have used any of our builds. Put on one zero, their energies agreed within 0.13 meV per atom in nine of ten, but about one magnetic run in fifty ended in another state."}, "notes": ["A learned potential took the relaxation's first steps, and DFT finished it. No distortion of lower symmetry was looked for, except any that an order of spins or orbitals brings, so the crystal may be unstable against one.", "The values with spin–orbit coupling rest on a further run, with no atom moved. All the others leave it out.", "The hull is built from a list of measured and predicted phases of these elements, in the same method. Most of those were relaxed by a learned potential and then loosely by DFT, which in a few left the potential's cell as it was.", "In our tests the cohesive energies of 22 transition metals missed by 0.4 eV per atom on average, and a compound carries its elements' errors in proportion.", "The states at the Fermi level are averaged over about 0.1 eV.", "A label such as Al1 counts that element's sites, in the structure's order.", "The formation energy is relative to fcc Sr (ferromagnetic in r²SCAN, unlike the real metal; the moments lower that metal by about 8 meV per Sr atom), fcc Pt, fcc Ag and fcc Al.", "Our list of phases has no other structure of this formula, so none was compared."], "structure": {"cell": {"a": 4.139, "b": 7.432, "c": 10.04}, "sites": [["Sr", "2a", 0, 0, 0], ["Pt", "2b", 0, 0.5, 0.2409], ["Ag", "2b", 0, 0.5, 0.7538], ["Al", "2b", 0, 0.5, 0.0009], ["Al", "4d", 0, 0.1806, 0.6547], ["Al", "4d", 0, 0.1938, 0.3545]], "relaxed_in": "r²SCAN", "before_relaxation": {"source": "a calculated one from the Open Quantum Materials Database", "space_group": "Imm2", "cell": {"a": 4.141, "b": 7.461, "c": 10.078}, "sites": [["Sr", "2a", 0, 0, 0], ["Pt", "2b", 0, 0.5, 0.2421], ["Ag", "2b", 0, 0.5, 0.7521], ["Al", "2b", 0, 0.5, 0.0008], ["Al", "4d", 0, 0.1811, 0.6534], ["Al", "4d", 0, 0.1945, 0.3572]]}}, "values": {"formation_energy_eV_per_atom": -0.538, "energy_above_hull_meV_per_atom": 31, "cohesive_energy_eV_per_atom": 4.08, "band_gap_eV": 0.0, "states_at_fermi_level_per_eV_per_atom": 0.26, "unenhanced_sommerfeld_coefficient_mJ_per_K2_per_mol_of_atoms": 0.61, "density_g_per_cm3": 5.65, "volume_Å3_per_atom": 19.3, "magnetic_order": "none", "formation_energy_with_spin_orbit_eV_per_atom": -0.535, "band_gap_with_spin_orbit_eV": 0.0, "states_at_fermi_level_with_spin_orbit_per_eV_per_atom": 0.26, "dimensions_of_bonding": 3, "is_polar": true, "nearest_neighbours_Å": {"Pt–Al": 2.41, "Ag–Al": 2.48, "Sr–Ag": 3.28}, "neighbours": {"Sr": "2 Ag at 3.28 Å, 2 Pt at 3.32 Å and 12 Al (4 at 3.41, 4 at 3.51 and 4 at 3.72 Å)", "Pt": "7 Al (1 at 2.41, 2 at 2.55 and 4 at 2.61 Å) and 2 Sr at 3.32 Å", "Ag": "7 Al (1 at 2.48, 2 at 2.57 and 4 at 2.72 Å) and 2 Sr at 3.28 Å", "Al1": "1 Pt at 2.41 Å, 1 Ag at 2.48 Å (Pt–Al–Ag 180°), 8 Al (4 at 2.91 and 4 at 2.92 Å) and 2 Sr at 3.72 Å", "Al2": "1 Ag at 2.57 Å, 2 Pt at 2.61 Å, 6 Al at 2.68 to 3.03 Å and 3 Sr (2 at 3.51 and 1 at 3.72 Å)", "Al3": "1 Pt at 2.55 Å, 2 Ag at 2.72 Å, 6 Al at 2.88 to 3.03 Å and 2 Sr at 3.41 Å"}, "lowest_mixture_of_other_formulas": [{"formula": "SrPt3Al9", "space_group": "R32", "share_of_atoms": 0.503, "formation_energy_eV_per_atom": -0.792, "structure_is_by_analogy": true}, {"formula": "SrAg2Al3", "space_group": "P6/mmm", "share_of_atoms": 0.339, "formation_energy_eV_per_atom": -0.302, "structure_is_from": "Alexandria"}, {"formula": "Sr2AgAl7", "space_group": "P4mm", "share_of_atoms": 0.119, "formation_energy_eV_per_atom": -0.29, "structure_is_by_analogy": true}, {"formula": "Sr2Pt3Al8", "space_group": "P4_2/nmc", "share_of_atoms": 0.039, "formation_energy_eV_per_atom": -0.875, "structure_is_from": "OQMD"}], "energy_above_that_mixture_meV_per_atom": 31}, "notes_on_the_results": {"notes": ["No moments survive from a start with parallel spins."]}, "run_times": {"relaxation_and_ground_state": ["The learned potential PET-MAD, first guess at the structure, which DFT may not use (8 atoms): 14 s on 4 vCPUs (AMD EPYC).", "r²SCAN single point, 4 runs (8 atoms): from 10 s (288 k-points, light settings) to 21 s (576 k-points) on 4 vCPUs (AMD EPYC), summing to 58 s.", "r²SCAN relaxation, 2 runs (8 atoms, 5 steps): 9 s (288 k-points) and 13 s (576 k-points) on 16 vCPUs (AMD EPYC).", "r²SCAN single point with band energies (8 atoms, 288 k-points, bands at 244 k-points): 13 s on 16 vCPUs (AMD EPYC).", "r²SCAN single point with density of states (8 atoms, 135 k-points, 1,080-point k-mesh for the density of states): 28 s on 4 vCPUs (AMD EPYC).", "r²SCAN+SOC single point with density of states (8 atoms, 135 k-points, 1,080-point k-mesh for the density of states): 21 s on 16 vCPUs (AMD EPYC).", "Together these used 22 vCPU-minutes."]}}